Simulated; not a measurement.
{"formula": "LaFeIn2", "space_group": "Cmcm", "property": "plasma frequency and Fermi velocity", "method": {"name": "r²SCAN", "program": "The DFT code and BoltzTraP2 26.3.1", "known_error": "In our tests on 28 metals, its plasma frequencies missed the measured ones by 13% in the median and were mostly too high, most of all in the magnets Fe and FeSn, at 1.7 and 2.6 times the measured."}, "notes": ["BoltzTraP2 interpolated the bands from 4473 irreducible k-points. The sums over the Fermi surface are at 300 K, without spin–orbit coupling. The plasma frequency is Drude's, unscreened. All electrons are taken to have one mean free path λ, which isn't calculated. Correlations that make electrons heavier are left out.", "These are the figures of the magnetic order that is given, and can change much with that order.", "The remaining notes are on the crystal's structure and ground state.", "r²SCAN puts the magnetic metals Cr, Fe and Co too low in energy beside many of their compounds, so one that has been made can seem unstable, most of all where that element is among its competing phases.", "r²SCAN can give a metal moments that are too large, or that the real one lacks, and can choose the wrong order."], "values": {"plasma_frequency_eV": 2.1, "rms_fermi_velocity_1e5_m_per_s": 2.89, "resistivity_times_mean_free_path_1e-16_ohm_m2": 35.3, "lowest_plasma_frequency_eV": 1.31, "highest_plasma_frequency_eV": 2.57, "resistivity_times_mean_free_path_along_best_axis_1e-16_ohm_m2": 25.1, "resistivity_times_mean_free_path_along_worst_axis_1e-16_ohm_m2": 71.9}, "structure": {"cell": {"a": 4.434, "b": 11.384, "c": 7.614}, "sites": [["La", "4c", 0, 0.0655, 0.25], ["Fe", "4c", 0, 0.79, 0.25], ["In", "8f", 0, 0.352, 0.0524]], "relaxed_in": "r²SCAN", "starting_structure": "a guess, made by putting other elements into a known structure and scaling its cell"}, "ground_state": {"method": "r²SCAN", "program": "dft", "energy_above_hull_meV_per_atom": 241, "magnetic_order": "antiferromagnetic"}, "notes_on_the_results": {"notes": ["The plasma frequency is 2.57 eV along c, 2.21 along a and 1.31 along b, with a root mean square of 2.10. On their own k-mesh, these sums have 0.48 states per eV and atom at the Fermi level.", "The resistivity times λ is 25.1 × 10⁻¹⁶ Ω m² along c, 32.0 along a and 71.9 along b, with a harmonic mean of 35.3."]}, "run_times": {"this_property": ["r²SCAN single point with band energies, 21 runs (16 atoms, 270 k-points, spin-polarised): from 47 s (bands at 46 k-points) to 2.7 min (bands at 559 k-points) on 16 vCPUs (AMD EPYC), summing to 39 min.", "BoltzTraP2, band interpolation and Boltzmann transport, 5 runs (16 atoms, 20 bands): from 4 s (46 irreducible k-points) to 25 s (1,674 irreducible k-points) on 4 vCPUs (AMD EPYC), summing to 46 s.", "BoltzTraP2, band interpolation and Boltzmann transport (16 atoms, 20 bands, 4,473 irreducible k-points): 69 s on 32 vCPUs (AMD EPYC).", "Together these used 11 vCPU-hours."]}}